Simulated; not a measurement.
{"formula": "Y3Pd2Ag", "space_group": "P4/mmm", "property": "orbital make-up of the electronic states", "method": {"name": "r²SCAN, with Löwdin's projections of the states", "program": "our DFT code", "known_error": "In our tests on 61 crystals, our DFT code and VASP agreed within 0.05 eV on a centre and 1 point on a share nine times in ten, but another choice of orbitals often changes a share by 10 to 60% of itself, and typically moves a centre by 0.1 eV, or by 0.3 for an early metal's d and 0.7 for a metal's p."}, "notes": ["Our DFT code projects the states on free atoms' orbitals, made orthogonal by Löwdin's method, and our own script averages over energy, so counts and shares are approximate.", "A shell's centre is the mean energy of the middle 80% of its filled states, over all its element's atoms, and its marks are the means around their 10% and 90% points. Its count includes its share of the bonds, so a formally empty shell has one too.", "Energies are from the Fermi level, and states are counted down to −12 eV, or −17 for Y 4d. A shell may have gaps between its marks, so its centre is a mean and needn't be a level. Weight in a distant band can pull a mark far out, and the centre too.", "Densities of states are of both spins, and are converged to about 5%, except beside narrow peaks and in dips. Those at the Fermi level are averaged over about 0.1 eV, so beside a steep edge they take in its tail.", "The rest of the states lies in shells that aren't named, such as most elements' outer s, or in no orbital, as between the atoms. Most metals' empty p shells aren't projected on, so their neighbours' counts and shares take in part of that weight.", "The d shell of Y is wide enough to take in part of the neighbours' states, so its weight in the filled states and at the Fermi level can be too high."], "structure": {"cell": {"a": 3.53, "c": 10.693}, "sites": [["Y", "1a", 0, 0, 0], ["Y", "2g", 0, 0, 0.3227], ["Pd", "2h", 0.5, 0.5, 0.1629], ["Ag", "1d", 0.5, 0.5, 0.5]], "relaxed_in": "r²SCAN", "starting_structure": "a calculated one from the Alexandria database"}, "values": {"filled_shells": {"Y 4d": {"electrons_per_atom": 2.0, "centre_eV": -2.22, "lower_mark_eV": -4.5, "upper_mark_eV": -0.3}, "Pd 4d": {"electrons_per_atom": 9.3, "centre_eV": -3.41, "lower_mark_eV": -4.1, "upper_mark_eV": -2.5}, "Ag 4d": {"electrons_per_atom": 9.7, "centre_eV": -5.35, "lower_mark_eV": -5.6, "upper_mark_eV": -4.8}}, "states_at_the_fermi_level_per_eV_per_atom": 0.62, "mean_states_per_eV_per_atom_in_ranges_from_the_fermi_level": {"−1.5 to 0 eV": 0.47, "−0.3 to 0 eV": 0.57, "0 to 0.3 eV": 0.66, "0 to 1.5 eV": 0.9}, "shares_at_the_fermi_level_percent": {"Y 4d": 61, "Pd 4d": 10, "Ag 4d": 2, "the rest": 28}, "states_at_the_fermi_level_per_eV_per_atom_of_its_element": {"Y 4d": 0.75, "Pd 4d": 0.18, "Ag 4d": 0.064}}, "ground_state": {"method": "r²SCAN", "program": "our DFT code", "energy_above_hull_meV_per_atom": 24, "magnetic_order": "none"}, "notes_on_the_results": {"notes": ["Within 1.5 eV of the Fermi level the density of states, per eV and atom and averaged over about 0.1 eV, is highest (1.36) at +1.20 eV. It stays above half of that from +0.38 to +1.38 eV. Within 1.5 eV of the Fermi level it is lowest (0.24) at −1.30 eV."]}, "run_times": {"this_property": ["Our DFT code, r²SCAN single point with density of states (6 atoms, 400 k-points, 2,166-point k-mesh for the density of states): 31 s on 4 vCPUs (AMD EPYC)."]}}